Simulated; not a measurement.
{"step": "SiFI* → SiF* + I*", "face": "IrSi(011)", "about": "Part of a network of reactions for the thermal atomic layer deposition of IrSi on itself. The slab was cut from the crystal at rev-vdW-DF2's lattice (a = 5.556, b = 3.295, c = 6.265 Å), and is 7.4 Å thick, with its lowest 50% of atoms held and Si outermost. In rev-vdW-DF2 it had the lowest surface energy, by only 1 to 3%, of 38 endings of 9 low-index faces that aren't polar, each in its smallest cell, at chemical potentials midway between those of the film's equilibria with its two neighbouring solids. In rev-vdW-DF2's tests of this slab with Cl, CO and an adatom, a finer k-mesh than the energies' moved an energy of adsorption by up to 0.03 eV (1.6%), and more held layers by 0.07 eV (4.1%), where the percentages are of those energies' mean size.", "method": "Plane-wave PAW DFT in our DFT code. rev-vdW-DF2 made the structures and vibrations, from starts that learned potentials proposed, and r²SCAN+rVV10, optB88-vdW and RPBE are single points on those structures. optB88-vdW is close kin to rev-vdW-DF2, so their agreement shows little, and RPBE has no dispersion, so it binds large fragments too weakly. A star marks what is adsorbed. Each fragment is alone in its cell on a clean face, where a film that grows is crowded and rough. Energies are electronic, with no zero-point energy unless they say so. The slab is Ir48Si48, with its lowest 48 atoms held, in a cell of 1.57 nm² by 22.5 Å, with a dipole correction. Its k-mesh is 2×2 shifted for structures and 2×2 shifted for energies, which are extrapolated from a Gaussian smearing of 0.2 eV. Each energy had a search for lower electronic states. rev-vdW-DF2's also tested for a magnet, and the other methods have spin only where it found one. Wavenumbers are with the slab held still, so by the reduced mass the stretch of a bond to one of its atoms is too low, by up to about half where that atom is much the lighter. Reactants and products are each at their lowest found, and apart, from runs that aren't among those timed here. Atoms count as bonded within 1.22 times the sum of their covalent radii plus 0.1 Å, and hollows of different stacking aren't told apart.", "search": "The learned potential PET-MAD began 18 scans and 40 guesses with the bonds half made, and refined the lowest, which it also tried at 24 other places. Another learned potential climbed from 32 copies of the lowest tops. DFT tried 2 of the lowest paths, and a lower one may exist. Moves between sites and conformers are taken to be faster than the step. One calculator jumped between all these structures, which is the likely cause of any warning on its trajectory's energy.", "known_errors": ["Against 15 barriers of small molecules on Ru, Rh, Ir and NiAl, derived from measurements (three are those of functionals that match molecular beams, one of them RPBE), the mean absolute error was 0.41 eV (46% of the mean size) in rev-vdW-DF2, 0.50 (55%) in r²SCAN+rVV10, 0.35 (39%) in optB88-vdW and 0.16 (18%) in RPBE. On average rev-vdW-DF2 put the 7 from the gas 0.56 eV (77%) too low, the 5 splittings on the surface 0.29 eV (31%) too low and the 3 recombinations 0.28 eV (22%) too high. In rev-vdW-DF2, 29 differences between them of over 0.2 eV (0.87 on average) were 58% off, and 86% had the right sign. So rev-vdW-DF2 missed our pass mark (0.2 eV and 25%, with differences under 50% off and 85% right in sign). RPBE met it. Trends between faces are barely tested. No measured case had a halogen, a precursor or a large ligand, or was on Mo or a silicide.", "A random 162 steps were searched again on PET-MAD alone, about three times as hard and from another seed. In rev-vdW-DF2 its top was over 0.1 eV lower (about 14% of a typical barrier) in 24, and that much higher in 11. Only 10 of the lower ones were converged saddles that lead to the products, and those were at most 0.5 eV lower.", "As a test of the program alone, VASP made r²SCAN+rVV10 single points on the same structures for 1099 steps of smaller fragments without spin. Its barriers differed from our DFT code's by a mean 0.004 eV (0.6% of their mean size), and by at most 0.03."], "outcome": "The top is a saddle that was converged on DFT's forces, with a negative curvature along its mode. DFT relaxations from its two sides gave the structures before and after it. Those could stop at 0.05 eV/Å, so either may be a shelf and no true minimum.", "top_above_the_reactants_eV": {"rev-vdW-DF2": 0.47, "r²SCAN+rVV10": 0.54, "optB88-vdW": 0.51, "RPBE": 0.46, "range": "0.08 eV, 16% of their mean size (0.07 eV without RPBE)"}, "reaction_energy_eV": {"rev-vdW-DF2": 0.11, "r²SCAN+rVV10": 0.13, "optB88-vdW": 0.11, "RPBE": -0.07, "range": "0.20 eV, 190% of their mean size (0.02 eV without RPBE)", "signs": "differ, but only by RPBE's"}, "rates": {"about": "By transition-state theory, at kT/h over the highest in free energy of the top and the two sides, with no tunnelling, diffusion or count of equivalent paths. Where two fragments meet, a constant is per site, and is to be multiplied by both coverages. The adsorbate's atoms vibrate harmonically on a rigid slab, with imaginary modes and those under 50 cm⁻¹ raised to that, which understates the entropy of what is loosely bound.", "°C": [200, 300, 400], "forward": {"rev-vdW-DF2_zero_point_change_to_the_top_eV": -0.02, "rev-vdW-DF2_prefactor_over_the_top_at_300_°C_per_s": "2.2e+12", "log10_rate_constant_per_s": {"rev-vdW-DF2": [7.5, 8.4, 9.0], "r²SCAN+rVV10": [6.8, 7.7, 8.4], "optB88-vdW": [7.1, 8.0, 8.7], "RPBE": [7.6, 8.4, 9.0], "range": [0.8, 0.7, 0.6], "range_without_RPBE": [0.7, 0.7, 0.6]}}, "backward": {"rev-vdW-DF2_zero_point_change_to_the_top_eV": 0.0, "rev-vdW-DF2_prefactor_over_the_top_at_300_°C_per_s": "1.5e+12", "log10_rate_constant_per_s": {"rev-vdW-DF2": [8.4, 9.1, 9.5], "r²SCAN+rVV10": [7.9, 8.6, 9.2], "optB88-vdW": [8.0, 8.7, 9.2], "RPBE": [6.5, 7.5, 8.2], "range": [1.9, 1.6, 1.3], "range_without_RPBE": [0.5, 0.5, 0.3]}}}, "in_rev-vdW-DF2": {"apart": {"SiFI*": "Si to 2 Ir; I to 1 Si", "SiF*": "Si to 3 Ir and 2 Si", "I*": "I to 1 Si"}, "along_the_path": {"before": {"eV_against_the_top_on_the_structures_mesh": -0.05, "parting_Si2–I3_Å": 2.69, "bonded": "Si to 2 Ir and 1 Si; I to 1 Si"}, "top": {"eV_against_the_top_on_the_structures_mesh": 0.0, "parting_Si2–I3_Å": 2.85, "bonded": "Si to 3 Ir and 2 Si; I to 1 Si"}, "after": {"eV_against_the_top_on_the_structures_mesh": -0.23, "parting_Si2–I3_Å": 3.85, "bonded": "Si to 3 Ir and 2 Si; I to 1 Si"}}, "at_the_top": {"bonds_to_the_slab_Å": {"Si2–Ir(s)": [2.35, 2.42, 2.97], "Si2–Si(s)": [2.87, 2.93], "I3–Si(s)": [2.62]}, "own_bonds_Å": {"F1–Si2": 1.62, "Si2–I3": 2.85}, "bader_charge_e": 0.35, "bader_charges_e": {"F1": -0.87, "Si2": 1.56, "I3": -0.34}, "work_function_eV": {"clean": 4.95, "with_it": 4.98}, "d_band_centre_of_the_bonded_atoms_when_clean_eV": -2.12, "largest_move_of_a_slab_atom_Å": 0.26, "wavenumbers_cm-1": "18 37 98 110 140 191 247 310 791", "structure_Å": "F1 0.00 0.00 2.48; Si2 -0.40 0.72 1.08; I3 -2.14 2.36 2.64; Si(s) -0.97 1.56 -1.60; Ir(s) -0.33 -0.73 -0.77; Ir(s) 1.21 1.83 -0.37; Ir(s) -2.86 0.40 -0.55; Si(s) 2.09 -0.39 0.01; Si(s) -2.72 2.71 0.11"}}, "doubts": ["Some of these results are doubtful; see the notes after them."], "notes_on_the_results": {"doubts": ["On a rigid slab the saddle has no imaginary mode, so its lowest one is left out of the rates."]}, "run_times": ["a search for a fragment's poses with the learned potential PET-MAD (99 atoms): 354 s on 16 vCPUs (AMD EPYC).", "a search for a step's saddles with the learned potential PET-MAD (99 atoms): 775 s on 16 vCPUs (AMD EPYC).", "rev-vdW-DF2 search for a saddle and its ends in our DFT code, with the learned potential PET-MAD choosing the steps (99 atoms): 2,858 s on 16 vCPUs (Intel Xeon).", "rev-vdW-DF2 relaxation of a slab in our DFT code (96 atoms): 55 s on 16 vCPUs (AMD EPYC).", "rev-vdW-DF2 single point on a slab in our DFT code, with a search for lower electronic states, 3 runs (96 to 99 atoms): 24 to 241 s each on 16 vCPUs (AMD EPYC).", "r²SCAN+rVV10 single point on a slab in our DFT code, with a search for lower electronic states, 2 runs (96 to 99 atoms): 126 to 134 s each on 16 vCPUs (AMD EPYC).", "optB88-vdW single point on a slab in our DFT code, with a search for lower electronic states, 2 runs (96 to 99 atoms): 24 to 150 s each on 16 vCPUs (AMD EPYC, Intel Xeon).", "RPBE single point on a slab in our DFT code, with a search for lower electronic states, 2 runs (96 to 99 atoms): 22 to 126 s each on 16 vCPUs (AMD EPYC, Intel Xeon).", "searches for saddles and their ends with a learned potential, and not DFT (99 atoms): 29 s on one shared H100.", "rev-vdW-DF2 force constants of an adsorbate by finite differences in our DFT code (99 atoms): 636 s on 16 vCPUs (Intel Xeon)."]}